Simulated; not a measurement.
{"formula": "Sc3ZrTi2N6", "space_group": "C2/m", "property": "plasma frequency and Fermi velocity", "method": {"name": "r²SCAN", "program": "The DFT code and BoltzTraP2 26.3.1", "known_error": "In our tests on 28 metals, its plasma frequencies missed the measured ones by 13% in the median and were mostly too high, most of all in the magnets Fe and FeSn, at 1.7 and 2.6 times the measured."}, "notes": ["BoltzTraP2 interpolated the bands from 3913 irreducible k-points. The sums over the Fermi surface are at 300 K, without spin–orbit coupling. The plasma frequency is Drude's, unscreened. All electrons are taken to have one mean free path λ, which isn't calculated. Correlations that make electrons heavier are left out."], "values": {"plasma_frequency_eV": 5.51, "rms_fermi_velocity_1e5_m_per_s": 6.41, "resistivity_times_mean_free_path_1e-16_ohm_m2": 10.8, "lowest_plasma_frequency_eV": 5.33, "highest_plasma_frequency_eV": 5.63, "resistivity_times_mean_free_path_along_best_axis_1e-16_ohm_m2": 10.5, "resistivity_times_mean_free_path_along_worst_axis_1e-16_ohm_m2": 11.2}, "structure": {"cell": {"a": 5.405, "b": 9.357, "c": 5.433, "beta": 109.37}, "sites": [["Sc", "2a", 0, 0, 0], ["Sc", "4g", 0, 0.3323, 0], ["Zr", "2d", 0, 0.5, 0.5], ["Ti", "4h", 0, 0.1661, 0.5], ["N", "4i", 0.2393, 0, 0.7409], ["N", "8j", 0.2491, 0.1704, 0.2582]], "relaxed_in": "r²SCAN", "starting_structure": "a calculated one from the Alexandria database"}, "ground_state": {"method": "r²SCAN", "program": "dft", "energy_above_hull_meV_per_atom": 33, "magnetic_order": "none"}, "notes_on_the_results": {"notes": ["The plasma frequency is 5.63 eV at 3° from a, 5.55 along b and 5.33 at 3° from the normal to the ab plane, with a root mean square of 5.51. On their own k-mesh, these sums have 0.31 states per eV and atom at the Fermi level.", "The resistivity times λ is 10.5 × 10⁻¹⁶ Ω m² at 3° from a, 10.7 along b and 11.2 at 3° from the normal to the ab plane, with a harmonic mean of 10.8."]}, "run_times": {"this_property": ["r²SCAN single point with band energies, 9 runs (12 atoms, 360 k-points): from 10 s (bands at 320 k-points) to 24 s (bands at 1,305 k-points) on 16 vCPUs (AMD EPYC), summing to 2.6 min.", "BoltzTraP2, band interpolation and Boltzmann transport, 3 runs (12 atoms, 5 bands): from 7 s (165 irreducible k-points) to 11 s (1,241 irreducible k-points) on 4 vCPUs (AMD EPYC), summing to 25 s.", "BoltzTraP2, band interpolation and Boltzmann transport (12 atoms, 5 bands, 3,913 irreducible k-points): 68 s on 32 vCPUs (AMD EPYC).", "Together these used 79 vCPU-minutes."]}}